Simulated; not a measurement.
{"formula": "CaCO3", "space_group": "R-3c", "property": "the electronic and static permittivities, Born charges and optical vibrations at Γ", "method": {"name": "the dielectric response, starting from the crystal as relaxed in revPBE+D3", "program": "our DFT code", "run_in": "revPBE+D3", "as_run": ["Our DFT code calculated the response to a field and the vibrations at Γ by perturbation theory in revPBE+D3, for the relaxed crystal."], "by_quantity": ["birefringence: revPBE+D3, of the electrons alone, at long wavelengths; in size", "refractive index: revPBE+D3, of the electrons alone, at long wavelengths"], "in_general": "Perturbation theory gives the electronic permittivity and, except in most magnets, the Born charges. Where it can't take the ground state's functional, another stands in. Harmonic vibrations give the ions' part. Against measurements, r²SCAN's electronic permittivity was typically 5% off (HSE06's 2%), at worst 31% high or 66% low, and the top frequency 3%. Across 120 crystals, r²SCAN's static permittivity was typically 4% off below 20, and 21% above. Our DFT code gives the electrons' response and force constants. A repeat uses VASP. Our own scripts take slopes where runs give only forces or Berry phases, impose symmetry and sum rules, find the modes, and apply Gonze and Lee's formulas."}, "notes": ["Our DFT code calculated the response to a field and the vibrations at Γ by perturbation theory in revPBE+D3, for the relaxed crystal."], "values": {"electronic_permittivity": 2.72, "static_permittivity": 8.8, "refractive_index": 1.648, "birefringence": 0.19, "lowest_optical_vibration_at_Γ_in_cm⁻¹": 102, "highest_vibration_at_Γ_without_the_longitudinal_shift_in_cm⁻¹": 1401, "highest_vibration_at_Γ_with_the_longitudinal_shift_in_cm⁻¹": 1514}, "structure": {"cell": {"a": 5.042, "c": 16.992}, "sites": [["Ca", "6b", 0, 0, 0], ["C", "6a", 0, 0, 0.25], ["O", "18e", 0.2572, 0, 0.25]], "relaxed_in": "revPBE+D3", "starting_structure": "a measured one from the Crystallography Open Database"}, "notes_on_the_results": {"notes": ["Electronic permittivity ε∞, with the ions held: 2.92 in the plane of a and b and 2.31 along c, with a mean of 2.72. Well below the gap and above the vibrations, the mean gives a refractive index of 1.648, and the birefringence is 0.190, with the lower index for a field along c.", "Born charges in e, as means over directions: Ca +2.50, C +2.22 (principal values +0.25, +3.21 and +3.21), O −1.58 (principal values −2.61, −1.34 and −0.78).", "Static permittivity, with the ions free and the cell held: 9.23 in the plane of a and b and 7.91 along c, with a mean of 8.79. Of the 6.07 that the ions add to the mean, 1.57 comes from the vibration at 107 cm⁻¹ (kinetic energy 72% O and 27% Ca), 1.51 from that at 282 cm⁻¹ (52% O and 43% Ca) and 1.24 from that at 102 cm⁻¹ (77% O and 21% Ca). The polar vibrations' mean frequency, weighted by what each adds and taken over inverse squares, is 143 cm⁻¹.", "Optical vibrations at Γ, without the longitudinal shift, run from 102 to 1401 cm⁻¹, and number 27. The lowest one's kinetic energy is 77% O and 21% Ca, and the highest one's 74% C and 26% O. With the field that a long polar wave brings, the highest frequency in any direction is 1514 cm⁻¹."]}, "run_times": {"this_calculation": ["Our DFT code, revPBE+D3 DFPT Γ-point phonons, permittivity and Born charges with their ground state (10 atoms, 108 k-points): 49 s on 4 vCPUs (AMD EPYC)."]}}